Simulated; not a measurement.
{"formula": "SrPdS2", "space_group": "Cmcm", "property": "lattice thermal conductivity", "of": {"temperature_K": 300}, "method": {"name": "harmonic phonons by finite displacements in r²SCAN", "program": "Our DFT code for the forces and phonopy 4.13 for the interpolation, with our own scripts for the force constants and sums", "known_error": "In our tests of r²SCAN, 11 of 136 crystals with a measured structure had an imaginary mode, and in 7 crystals whose lowest mode was at 20i to 73i cm⁻¹, VASP's lay within 9 cm⁻¹ of it."}, "notes": ["Wavevectors q are in the reciprocal axes of the conventional cell."], "structure": {"cell": {"a": 6.716, "b": 9.944, "c": 5.629}, "sites": [["Sr", "4c", 0, 0.3515, 0.25], ["Pd", "4a", 0, 0, 0], ["S", "8g", 0.2417, 0.1008, 0.25]], "relaxed_in": "r²SCAN", "starting_structure": "a calculated one from the Open Quantum Materials Database"}, "values": {"conductivity_W_per_m_K": null}, "ground_state": {"method": "r²SCAN", "program": "our DFT code", "energy_above_hull_meV_per_atom": 91, "magnetic_order": "none"}, "notes_on_the_results": {"notes": ["No conductivity was calculated, since the Boltzmann equation needs every phonon to be real.", "There are imaginary modes at 2 of the 6 wavevectors that were calculated. The lowest calculated mode is 21i cm⁻¹ at q = (1/2, 1/2, 0). It has 61% of its kinetic energy on Pd and 39% on S, and moves the atoms mostly along c. S moves furthest. So the crystal would probably distort at 0 K, unless zero-point motion prevents it. Heat can make such a structure stable, which harmonic phonons can't show.", "The remaining notes are on the crystal's structure and ground state.", "At its size, the gap in r²SCAN is typically 20 to 40% too narrow, by our tests, and can be under half the real one."]}, "run_times": {"this_property": ["Our DFT code, r²SCAN single point (8 atoms, 288 k-points): 30 s on 4 vCPUs (Intel Xeon).", "Our DFT code, r²SCAN single point, 38 runs: from 7 s (8 atoms, 288 k-points) to 56 s (16 atoms, 144 k-points) on 16 vCPUs, summing to 12 min.", "Our DFT code, r²SCAN DFPT permittivity and Born charges with their ground state (8 atoms, 192 k-points, further k-points of its own for the field's response): 22 s on 16 vCPUs (AMD EPYC).", "phonopy, phonon spectrum and thermal properties from given force constants (8 atoms): 2 s on 4 vCPUs (AMD EPYC).", "phonopy, phonon density of states from given force constants (8 atoms): 2 s on 4 vCPUs (AMD EPYC).", "Together these used 3.3 vCPU-hours."]}}